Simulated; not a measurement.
{"formula": "TbNi2B2", "space_group": "C2/c", "property": "surface energy and work function", "of": {"face": "(3 1 0)", "termination": "NiB2, with Tb at 0.14 Å beneath it as cut"}, "method": {"name": "r²SCAN on a slab", "program": "our DFT code", "known_error": "In our r²SCAN tests, work functions were 0.2 eV too low on average and up to 0.7 (37 faces of 16 crystals), and five elements' mean surface energies within 21% of measurement; compounds' are untested."}, "notes": ["The slab has no spin, so any moment that Ni would take up at the face is left out.", "The surface stress is rough: in our test on one face of a metal, it went from 0.8 to 1.9 N/m with the mesh and the thickness.", "The cut breaks 23.9 Tb–Ni (2.82 to 3.32 Å), 13.7 Tb–B (2.70 to 2.86 Å), 10.3 Ni–B (2.01 to 2.03 Å), 6.8 Ni–Ni (2.43 to 2.56 Å), 5.1 Tb–Tb (3.73 Å) and 1.7 B–B (1.76 Å) bonds per nm², for the two new faces together.", "The slab is bare and stoichiometric. A learned potential (PET-OMat) chose its cut and starting positions, from which r²SCAN relaxed it. A reconstruction may have been missed, and no other thickness was tried.", "The remaining notes are on the crystal's structure and ground state.", "Tb is calculated as trivalent, with its 4f electrons held in the core, so their moment and levels are left out. Its PAW file is pslibrary's, regenerated with an added f projector that was set by agreement with VASP."], "structure": {"cell": {"a": 8.383, "b": 5.29, "c": 6.795, "beta": 126.95}, "sites": [["Tb", "4e", 0, 0.1199, 0.25], ["Ni", "8f", 0.1248, 0.4056, 0.7001], ["B", "8f", 0.1711, 0.3258, 0.0265]], "relaxed_in": "r²SCAN", "starting_structure": "a measured one from the Crystallography Open Database", "slab": {"atoms": 60, "thickness_A": 12.3, "surface_cell": {"a": 6.79, "b": 8.97, "gamma": 73.7}}}, "values": {"surface_energy_J_per_m2": 2.15, "work_function_eV": 3.93, "tensile_surface_stress_averaged_over_directions_N_per_m": 2.2, "outer_atoms_move_out_from_slab_middle_A": {"B": -0.14, "Ni": -0.16}}, "ground_state": {"method": "r²SCAN", "program": "our DFT code", "energy_above_hull_meV_per_atom": 0, "magnetic_order_without_4f_moments": "none"}, "run_times": {"this_property": ["The learned potential PET-OMat, first guess at the structure, which DFT may not use (10 atoms): 10 s on 4 vCPUs (AMD EPYC).", "The learned potential PET-OMat, screening and relaxations of candidate slabs, 3 runs (at most 112 atoms): from 42 s (1 face) to 4.9 min (15 faces) on 16 vCPUs (AMD EPYC), summing to 6.8 min.", "Our DFT code, r²SCAN relaxation in a fixed cell, 3 runs (cell with vacuum): from 43 s (30 atoms, 48 k-points, 5 steps) to 2.6 min (60 atoms, 30 k-points, 8 steps) on 16 vCPUs (AMD EPYC), summing to 4.6 min.", "Our DFT code, r²SCAN single point, 6 runs: from 29 s (10 atoms, 1,584 k-points) to 1.7 min (60 atoms, 56 k-points, cell with vacuum) on 16 vCPUs (AMD EPYC), summing to 6.1 min.", "Together these used 4.7 vCPU-hours.", "These runs were for 3 cuts of its faces together."]}}